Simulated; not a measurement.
{"material": "amorphous SiO₂/largely crystalline HfO₂ with an oxide layer of 75% Sc and 25% Y", "family": "dipole layers between amorphous silica and largely crystalline hafnia", "design": {"dopant": "Y", "codopant": "Sc", "share": 75}, "added_cations_1e14_per_cm2": {"Sc": 5.44, "Y": 1.81}, "method": "Learned potentials made this structure. NEP89 quenched the two films, and PET-MAD relaxed them, and then, with every mass set to 25 u, melted the middle of the stack at 5000 K, held it at 3200 K for 4.5 ps, cooled it to 1400 K in 9 ps and then to 100 K, and relaxed it. r²SCAN at 500 eV (PAW, Γ point, dipole correction) then relaxed it for up to 12 steps, towards 0.12 eV/Å. Atoms tagged 0 stayed where the potentials put them, and those tagged 2 moved as one body. The undoped stacks' and crystalline oxides' values were calculated beforehand in the DFT code, with the same PAW files. A threshold shift is the vacuum step of a blank, which is the same stack with a layer of HfO₂, less this stack's.", "check_against_measurements": "This method missed its check: for six elements, differences between mean shifts were 0.32 V off, where 0.25 was allowed and predicting no change gives 0.44. That supports a large change's direction, and not its size. The other quantities are unchecked. Measured with Sc alone, in other stacks: −0.05 V for a whole film of its oxide, with fixed charge taken out (Adachi et al., ECS Transactions 11(4), 157, 2007). Measured with Y alone, in other stacks: −0.14 V for 0.1 nm of its oxide, and −0.22 V for 0.7 nm (Zheng et al., IEEE Transactions on Electron Devices, 2022).", "limits": "There is no silicon channel, gate metal or fixed charge, and the layer was put at the interface by hand. The potentials have no explicit long-range electrostatics. PET-MAD's energies favour large dipoles more than r²SCAN's do, so it probably exaggerates differences between layers. The slab's free faces can set its gap. The melt's height is fixed by an assumed volume for each oxide, which the added thickness mostly repeats.", "note": "This is one small glass. Its step scatters from glass to glass by 0.6 to 1.2 V, depending on the layer, so only the mean of many is a prediction. A state's shares are as the DFT code divides it among the atoms, and another division would give other shares.", "zero_of_the_shifts": "The blank only adds HfO₂ to HfO₂, which should shift nothing, yet its vacuum step lies 0.26 ± 0.05 V from that of the stack with no layer, for an unknown cause. So the zero of these shifts is unsure by about that much, and those from the blank were mostly more negative than the measured ones. This layer's mean shift is negative from the blank and positive from the stack with no layer, so the calculation doesn't show which way it moves a threshold.", "threshold_shift_of_all_cells_V": {"mean": -0.136, "standard_error": 0.066, "cells": 128, "mean_from_the_stack_with_no_layer": 0.129}, "r2SCAN": {"vacuum_step_hafnia_less_silica_eV": -2.55, "slab_gap_eV": 3.756, "highest_filled_state_shares": {"O": 0.95, "Si": 0.04, "Hf": 0.0, "Sc": 0.01, "Y": 0.0}, "lowest_empty_state_shares": {"O": 0.4, "Si": 0.0, "Hf": 0.6, "Sc": 0.0, "Y": 0.0}, "threshold_shift_V": 0.87, "largest_force_left_eV_per_angstrom": 0.075, "dopants": {"Sc": {"effective_coordination_number": 4.94, "oxygen_bond_angstrom": 2.075, "share_of_its_oxygens_on_Si": 0.33, "share_of_its_oxygens_on_Hf": 0.67}, "Y": {"effective_coordination_number": 3.9, "oxygen_bond_angstrom": 2.158, "share_of_its_oxygens_on_Si": 0.56, "share_of_its_oxygens_on_Hf": 0.44}}, "Si_O_Si_bridges": 41, "oxygens_on_one_Si": 14, "O_O_bonds": 0}, "structure_from_the_learned_potentials": {"cell_angstrom": [10.5, 10.5, 29.0], "elements": "O O Si O O Si O Si Si O O O Si O O O O O O O O O O Si O O O O O Si Si O Si Si O O O O Si O O O O Si Si O Si Si Si O O Si Si O Si O O O Si O O O Si O Si O O Si O O O Si O O Hf O O O Hf O Hf O O O O O O Hf O O Hf O O O O O Hf O Hf O Hf O Hf O Hf Hf O Hf Hf Hf O Hf O O Hf O O Hf O Hf O Hf O O O O O O O O Hf Hf O Hf O O O O Hf O Hf O O O O Sc Y O O O Sc Sc Y O O O Sc O Sc O O Sc O O", "tags": "10111001000001111011110001100110010111100010001010000010110100100001101012122121121112211211112112221122221222212121212211221221111211122221121211111111111111111111", "positions_angstrom": [[6.462, 6.919, 11.119], [4.267, 9.809, 8.785], [1.864, 2.515, 10.353], [9.547, 7.419, 16.36], [0.381, 1.872, 10.232], [1.011, 0.326, 6.738], [6.202, 9.382, 6.864], [9.05, 10.082, 11.966], [4.406, 6.244, 7.206], [1.91, 1.123, 5.636], [3.037, 5.492, 7.597], [6.726, 3.792, 5.177], [10.164, 8.204, 6.625], [1.156, 6.65, 9.97], [8.713, 1.085, 11.507], [1.822, 10.403, 12.898], [9.125, 3.674, 11.312], [7.624, 4.59, 7.595], [2.269, 9.451, 10.406], [8.962, 10.062, 13.57], [2.083, 2.732, 11.912], [2.94, 1.4, 9.845], [8.337, 10.475, 7.855], [10.288, 6.881, 9.166], [7.386, 8.302, 8.904], [1.947, 3.83, 9.363], [10.379, 9.481, 11.329], [5.408, 3.419, 7.458], [9.9, 5.67, 8.16], [1.438, 9.37, 11.785], [4.93, 7.509, 11.702], [10.489, 1.35, 7.443], [3.357, 1.663, 6.163], [2.212, 6.694, 11.21], [8.288, 2.269, 6.523], [9.391, 5.999, 14.303], [2.3, 5.374, 12.059], [4.168, 2.648, 13.716], [7.677, 7.848, 10.408], [9.252, 4.658, 5.673], [2.946, 2.609, 7.444], [0.332, 9.541, 6.012], [5.235, 9.047, 11.987], [2.288, 4.052, 7.772], [7.985, 3.82, 6.205], [8.599, 2.178, 9.159], [9.362, 2.274, 10.589], [4.647, 9.438, 7.244], [2.84, 10.404, 9.272], [0.233, 6.815, 5.99], [1.908, 10.267, 7.962], [6.268, 4.406, 8.448], [8.918, 1.454, 7.761], [4.84, 5.424, 5.841], [5.845, 5.774, 16.361], [10.433, 8.205, 8.239], [1.714, 7.843, 12.253], [6.39, 3.968, 9.965], [7.622, 9.087, 7.518], [9.011, 6.906, 10.28], [4.16, 0.255, 6.391], [5.475, 5.844, 8.415], [8.456, 6.983, 15.234], [4.175, 7.852, 6.997], [10.364, 5.351, 6.628], [8.543, 8.26, 6.465], [1.026, 4.237, 6.771], [3.916, 7.452, 14.576], [4.593, 6.805, 13.173], [4.233, 2.712, 5.247], [7.859, 9.063, 11.467], [5.255, 3.833, 5.862], [9.646, 0.888, 16.488], [6.808, 0.768, 23.763], [4.734, 4.074, 18.424], [6.811, 4.267, 23.773], [1.556, 0.765, 23.764], [0.681, 2.509, 18.005], [2.852, 9.508, 23.394], [4.324, 9.036, 14.525], [6.897, 6.253, 19.701], [9.578, 2.515, 22.004], [5.862, 2.429, 18.217], [9.917, 4.318, 16.413], [8.017, 0.354, 19.313], [9.249, 7.767, 23.816], [6.856, 6.014, 21.811], [5.719, 2.625, 14.941], [5.962, 4.312, 20.073], [6.852, 9.517, 21.806], [6.517, 9.466, 19.589], [2.835, 0.512, 19.211], [2.803, 7.864, 19.337], [0.356, 7.648, 20.19], [6.857, 2.524, 21.809], [0.597, 4.208, 20.096], [9.911, 4.296, 18.408], [1.604, 6.011, 21.811], [2.854, 2.511, 23.397], [6.808, 7.768, 23.764], [9.723, 0.88, 18.492], [5.766, 5.913, 18.003], [8.104, 9.514, 23.39], [4.324, 9.51, 22.004], [0.19, 0.765, 22.29], [8.105, 2.513, 23.394], [8.756, 2.759, 18.916], [8.105, 6.014, 23.396], [2.853, 6.009, 23.399], [0.19, 7.764, 22.29], [3.998, 7.761, 23.821], [4.513, 0.908, 17.975], [4.002, 4.26, 23.823], [7.873, 8.033, 19.05], [5.438, 7.762, 22.293], [7.583, 2.614, 15.787], [4.327, 6.012, 22.01], [0.673, 2.544, 15.834], [1.556, 7.761, 23.766], [0.193, 4.265, 22.294], [1.903, 1.162, 15.569], [1.661, 9.434, 19.696], [9.249, 0.762, 23.815], [9.576, 9.515, 21.998], [4.662, 1.274, 16.045], [3.997, 0.756, 23.817], [1.607, 2.521, 21.81], [5.178, 4.279, 16.262], [3.156, 4.59, 19.632], [5.554, 0.76, 20.178], [8.536, 1.033, 14.858], [5.444, 4.264, 22.298], [6.878, 3.96, 13.626], [1.95, 2.515, 19.608], [0.488, 0.925, 20.15], [4.329, 2.514, 22.01], [1.603, 9.512, 21.807], [9.252, 4.262, 23.817], [5.438, 0.762, 22.291], [5.62, 7.72, 20.239], [1.884, 6.168, 19.705], [1.56, 4.264, 23.772], [9.761, 2.496, 14.31], [9.577, 6.014, 22.007], [0.141, 9.498, 18.366], [9.714, 7.616, 18.394], [3.329, 0.556, 14.181], [3.314, 2.682, 18.112], [0.809, 6.008, 17.975], [3.75, 7.07, 10.697], [7.046, 2.208, 19.787], [0.768, 5.979, 15.606], [7.357, 4.721, 11.624], [4.922, 6.872, 15.73], [7.409, 5.802, 15.905], [5.447, 9.678, 17.99], [6.292, 9.338, 13.649], [6.55, 0.764, 14.189], [2.669, 3.937, 13.24], [7.465, 8.035, 14.581], [2.422, 6.97, 14.982], [8.528, 4.114, 14.811], [1.584, 4.17, 14.995], [8.692, 5.699, 19.006]]}, "structure_after_r2SCAN": {"cell_angstrom": [10.5, 10.5, 29.0], "elements": "O O Si O O Si O Si Si O O O Si O O O O O O O O O O Si O O O O O Si Si O Si Si O O O O Si O O O O Si Si O Si Si Si O O Si Si O Si O O O Si O O O Si O Si O O Si O O O Si O O Hf O O O Hf O Hf O O O O O O Hf O O Hf O O O O O Hf O Hf O Hf O Hf O Hf Hf O Hf Hf Hf O Hf O O Hf O O Hf O Hf O Hf O O O O O O O O Hf Hf O Hf O O O O Hf O Hf O O O O Sc Y O O O Sc Sc Y O O O Sc O Sc O O Sc O O", "tags": "10111001000001111011110001100110010111100010001010000010110100100001101012122121121112211211112112221122221222212121212211221221111211122221121211111111111111111111", "positions_angstrom": [[6.502, 6.991, 11.108], [4.267, 9.809, 8.785], [1.91, 2.518, 10.348], [9.86, 7.452, 16.249], [0.425, 1.877, 10.234], [1.011, 0.326, 6.738], [6.202, 9.382, 6.864], [9.159, 10.119, 11.932], [4.406, 6.244, 7.206], [1.91, 1.123, 5.636], [3.037, 5.492, 7.597], [6.726, 3.792, 5.177], [10.164, 8.204, 6.625], [1.175, 6.647, 9.946], [8.779, 1.12, 11.516], [1.945, 10.332, 12.931], [9.212, 3.71, 11.266], [7.624, 4.59, 7.595], [2.337, 9.454, 10.418], [9.14, 10.058, 13.534], [2.191, 2.701, 11.909], [2.975, 1.406, 9.819], [8.337, 10.475, 7.855], [10.288, 6.881, 9.166], [7.386, 8.302, 8.904], [1.966, 3.834, 9.367], [10.469, 9.525, 11.273], [5.408, 3.419, 7.458], [9.9, 5.67, 8.16], [1.507, 9.352, 11.789], [4.987, 7.602, 11.681], [10.489, 1.35, 7.443], [3.357, 1.663, 6.163], [2.268, 6.712, 11.159], [8.288, 2.269, 6.523], [9.728, 6.03, 14.193], [2.459, 5.373, 11.961], [4.465, 2.675, 13.548], [7.712, 7.892, 10.403], [9.252, 4.658, 5.673], [2.946, 2.609, 7.444], [0.332, 9.541, 6.012], [5.316, 9.135, 11.985], [2.288, 4.052, 7.772], [7.985, 3.82, 6.205], [8.599, 2.178, 9.159], [9.408, 2.295, 10.561], [4.647, 9.438, 7.244], [2.85, 10.41, 9.262], [0.233, 6.815, 5.99], [1.908, 10.267, 7.962], [6.268, 4.406, 8.448], [8.918, 1.454, 7.761], [4.84, 5.424, 5.841], [6.204, 5.799, 16.255], [10.433, 8.205, 8.239], [1.707, 7.805, 12.23], [6.42, 3.99, 9.97], [7.622, 9.087, 7.518], [9.026, 6.92, 10.293], [4.16, 0.255, 6.391], [5.475, 5.844, 8.415], [8.779, 7.008, 15.111], [4.175, 7.852, 6.997], [10.364, 5.351, 6.628], [8.543, 8.26, 6.465], [1.026, 4.237, 6.771], [4.2, 7.521, 14.585], [4.727, 6.863, 13.14], [4.233, 2.712, 5.247], [7.936, 9.106, 11.467], [5.255, 3.833, 5.862], [9.986, 0.959, 16.401], [7.327, 0.805, 23.647], [5.201, 4.092, 18.322], [7.33, 4.304, 23.657], [2.076, 0.803, 23.648], [1.133, 2.553, 17.87], [3.372, 9.545, 23.279], [4.624, 9.095, 14.533], [7.351, 6.293, 19.577], [10.097, 2.553, 21.888], [6.315, 2.438, 18.081], [10.234, 4.34, 16.305], [8.507, 0.387, 19.241], [9.769, 7.805, 23.7], [7.375, 6.051, 21.696], [6.011, 2.65, 14.777], [6.438, 4.334, 19.965], [7.372, 9.554, 21.69], [6.997, 9.514, 19.46], [3.294, 0.502, 19.048], [3.261, 7.89, 19.195], [0.83, 7.684, 20.075], [7.376, 2.561, 21.694], [1.076, 4.242, 19.978], [10.35, 4.33, 18.293], [2.124, 6.049, 21.696], [3.374, 2.548, 23.282], [7.328, 7.806, 23.649], [10.185, 0.912, 18.389], [6.214, 5.941, 17.898], [8.623, 9.551, 23.274], [4.844, 9.547, 21.888], [0.71, 0.802, 22.174], [8.624, 2.551, 23.278], [9.226, 2.787, 18.828], [8.624, 6.052, 23.281], [3.373, 6.046, 23.283], [0.709, 7.802, 22.175], [4.517, 7.799, 23.706], [4.956, 0.93, 17.812], [4.522, 4.297, 23.708], [8.335, 8.059, 18.94], [5.958, 7.799, 22.178], [7.885, 2.667, 15.648], [4.846, 6.049, 21.895], [1.003, 2.591, 15.699], [2.076, 7.798, 23.651], [0.713, 4.302, 22.178], [2.254, 1.245, 15.412], [2.127, 9.453, 19.563], [9.768, 0.799, 23.699], [10.095, 9.553, 21.882], [4.955, 1.314, 15.904], [4.516, 0.794, 23.701], [2.126, 2.558, 21.694], [5.53, 4.31, 16.168], [3.635, 4.675, 19.497], [6.034, 0.788, 20.082], [8.836, 1.086, 14.795], [5.963, 4.301, 22.182], [7.136, 4.048, 13.549], [2.391, 2.54, 19.487], [0.976, 0.96, 20.037], [4.849, 2.551, 21.894], [2.122, 9.55, 21.692], [9.772, 4.3, 23.702], [5.958, 0.799, 22.176], [6.099, 7.773, 20.127], [2.336, 6.201, 19.563], [2.079, 4.301, 23.656], [10.066, 2.509, 14.191], [10.096, 6.052, 21.892], [0.589, 9.532, 18.248], [10.155, 7.649, 18.27], [3.605, 0.564, 13.984], [3.781, 2.703, 18.059], [1.215, 6.038, 17.84], [3.798, 7.173, 10.684], [7.503, 2.241, 19.659], [1.076, 6.021, 15.507], [7.474, 4.812, 11.537], [5.254, 6.896, 15.666], [7.76, 5.814, 15.783], [6.017, 9.773, 17.817], [6.581, 9.372, 13.554], [6.832, 0.805, 14.083], [2.934, 3.951, 13.116], [7.747, 8.017, 14.453], [2.713, 7.072, 15.022], [8.85, 4.149, 14.652], [1.908, 4.228, 14.89], [9.151, 5.73, 18.932]]}, "run_times": ["melt and quench of 2 cells with the learned potential PET-MAD, 64 runs (164 atoms): 3,015 to 5,520 s each on 4 vCPUs (AMD EPYC, Intel Xeon).", "r²SCAN relaxation, 128 runs (164 atoms): 101 to 997 s each on 16 vCPUs (AMD EPYC, Intel Xeon).", "HSE06 single point, 4 runs (164 atoms): 421 to 898 s each on 16 vCPUs (AMD EPYC, Intel Xeon)."]}